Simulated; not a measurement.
{"fragment": "Ru(Me-amd)2(CO)2", "formula": "RuC10H18N4O2", "covered_by": "Si*, 10 in the cell, or 5.9 a nm²", "abbreviations": {"Me-amd": "N,N'-dimethylacetamidinate, C4H9N2"}, "face": "Ru(10-15)", "about": "Part of a network of reactions for the thermal atomic layer deposition of Ru on itself. The slab was cut from the crystal at rev-vdW-DF2's lattice (a = 2.711, c = 4.276 Å), and is 7.2 Å thick, with its lowest 50% of atoms held. It has narrow (0001) terraces, between steps of both close-packed sorts. In rev-vdW-DF2's tests of this slab with Cl, CO and an adatom, a finer k-mesh than the energies' moved an energy of adsorption by up to 0.01 eV (0.6%), a wider cell (where the site was the same) by 0.01 eV (0.6%), and more held layers by 0.13 eV (7.0%), where the percentages are of those energies' mean size.", "method": "Plane-wave PAW DFT in our DFT code. rev-vdW-DF2 made the structures and vibrations, from starts that learned potentials proposed, and r²SCAN+rVV10, optB88-vdW and RPBE are single points on those structures. optB88-vdW is close kin to rev-vdW-DF2, so their agreement shows little. RPBE has no dispersion, so it binds large fragments too weakly, to the slab and to each other. A star marks what is adsorbed. Energies are electronic, with no zero-point energy unless they say so. PET-MAD ran with D3 dispersion. The slab is Ru100, with its lowest 50 atoms held, in a cell of 1.69 nm² by 27.5 Å, with a dipole correction. Its k-mesh is 2×2 shifted for structures and 2×2 shifted for energies, which are extrapolated from a Gaussian smearing of 0.2 eV. Each energy had a search for lower electronic states. rev-vdW-DF2's also tested for a magnet, and the other methods have spin only where it found one. In a bond or a structure the slab's atoms are marked (s) and the layer's (l), and z is from the slab's highest atom under the layer alone. Atoms count as bonded within 1.22 times the sum of their covalent radii plus 0.1 Å, and hollows of different stacking aren't told apart. Wavenumbers are with the slab held still, so by the reduced mass the stretch of a bond to one of its atoms is too low, by up to about half where that atom is much the lighter. The layer is held still too, so the stretch of a heavy atom's bond to one of its light atoms can be several times too low. The layer serves as the surface. Its atoms stay near their places in the lowest arrangement found in which all touch the slab, and none of the slab's moves by over about 1.8 Å. Each energy is taken against that layer alone. Whatever the equation names is added to the whole layer. Whether such a layer would form, or last at a process's temperature, isn't tested here.", "the_layer_alone_in_rev-vdW-DF2": {"copies_by_their_bonds": {"Si to 5 Ru": 10}, "contacts_of_bonding_length_between_copies": {"Si–Si": 10}}, "known_errors": ["Against 9 binding energies of H, O and small molecules on Ru, Rh and Ir, derived from measurements, the mean absolute error was 0.33 eV (29% of the mean size) in rev-vdW-DF2, 0.49 (43%) in r²SCAN+rVV10, 0.33 (29%) in optB88-vdW and 0.29 (25%) in RPBE. In rev-vdW-DF2, all of them were too strong. RPBE's error is mostly that of NH₃ and two alkanes, which it binds too weakly or not at all. In rev-vdW-DF2, 7 differences between them of over 0.2 eV (0.61 on average) were 25% off, and 100% had the right sign. So rev-vdW-DF2 missed our pass mark (0.2 eV and 25%, with differences under 50% off and 85% right in sign). Trends between faces are barely tested. No measured case had a halogen, a precursor or a large ligand, or was on Mo or a compound.", "In all 26 whole reactions that were checked against tabulated enthalpies (of metal halides, carbonyls and RuO₄), all four methods put the way from the gaseous precursor to the film too far uphill, by a mean 1.6 to 1.9 eV a molecule (47% to 57% of the mean size). Their spread doesn't show this error, and how it's shared among the steps is unknown.", "That check is of clean faces. Among spectators only two values were checked, water's binding among O on Ru and CO's barrier to burning among O on Rh (with 0.44 of a layer, against the measured 0.5), and the mean absolute error was 0.18 eV (20% of the mean size) in rev-vdW-DF2, 0.33 (37%) in r²SCAN+rVV10, 0.18 (21%) in optB88-vdW and 0.27 (30%) in RPBE. These are too few for a pass.", "A lower arrangement may exist. A fragment that is no step's reactant has seldom had such a start.", "Of 161 random states and tops on covered faces, a search twice as long from another seed found one lower by over 0.1 eV for 29 (18%), by 1.12 eV at most, and only a higher one for 25. It found one for 1 of the 2 that had none.", "In 14 random cases with no spin in the narrower cells, VASP's r²SCAN+rVV10 gave the saddles' heights over their two ends within 0.008 eV of this program's on average (1.0% of their mean size), and 0.04 eV at worst."], "search": "The learned potential PET-MAD relaxed 112 starts, and then 96 changes to the lowest. The starts brought the free molecule down onto the layer, and as that could bond its centre to the surface, 72 more were docked. Another learned potential relaxed the lowest again, with more starts. DFT relaxed 6 of the proposed structures. The given state is from one that was taken from the path of a step.", "reaction": "Ru(Me-amd)2(CO)2(g) → Ru(Me-amd)2(CO)2*", "its_energy_eV": {"clean": {"rev-vdW-DF2": -5.67, "r²SCAN+rVV10": -6.44, "optB88-vdW": -5.54, "RPBE": -1.88}}, "in_rev-vdW-DF2": {"bonded": "Ru to 1 Ru and 1 Si; N to 1 Ru; N to 1 Si (×2); C to 1 Ru", "bonded_on_the_clean_face": "Ru to 2 Ru; N to 1 Ru (×3); C to 1 Ru (×3); N to 2 Ru; O to 1 Ru", "bonds_to_the_slab_Å": {"Ru1–Si(l)": [2.48], "Ru1–Ru(s)": [2.84], "N6–Ru(s)": [2.2], "N12–Si(l)": [1.84], "N21–Si(l)": [1.94], "C32–Ru(s)": [2.03]}, "own_bonds_Å": {"Ru1–N6": 2.28, "C2–N6": 1.48, "N6–C7": 1.37, "C7–C8": 1.5, "C7–N12": 1.34, "N12–C13": 1.47, "Ru1–N21": 2.15, "C17–N21": 1.48, "N21–C22": 1.43, "C22–C23": 1.49, "Ru1–N27": 2.28, "C22–N27": 1.29, "N27–C28": 1.45, "Ru1–C32": 2.06, "C32–O33": 1.19, "Ru1–C34": 1.9, "C34–O35": 1.16}, "bader_charge_e": -1.09, "bader_charges_e": {"Ru1": 0.71, "C2": 0.3, "N6": -1.02, "C7": 0.92, "C8": 0.02, "N12": -1.39, "C13": 0.32, "C17": 0.3, "N21": -1.25, "C22": 0.96, "C23": 0.0, "N27": -1.15, "C28": 0.34, "C32": 0.69, "O33": -1.13, "C34": 0.87, "O35": -1.13}, "work_function_eV": {"the_layer_alone": 4.97, "with_it": 3.86}, "structure_Å": "Ru1 0.00 0.00 2.58; C2 1.17 2.92 2.82; H3 1.03 4.01 2.83; H4 2.00 2.69 2.14; H5 1.45 2.56 3.82; N6 -0.04 2.26 2.28; C7 -1.19 2.44 3.01; C8 -1.14 2.85 4.45; H9 -1.90 2.32 5.04; H10 -0.17 2.67 4.91; H11 -1.36 3.93 4.52; N12 -2.39 2.40 2.41; C13 -3.62 2.60 3.17; H14 -4.47 2.37 2.51; H15 -3.67 1.94 4.05; H16 -3.72 3.64 3.51; C17 0.89 -2.93 3.33; H18 1.91 -2.66 3.00; H19 0.75 -4.01 3.19; H20 0.78 -2.67 4.39; N21 -0.08 -2.15 2.52; C22 -1.43 -2.26 2.96; C23 -2.02 -3.60 3.25; H24 -3.12 -3.57 3.24; H25 -1.69 -3.96 4.24; H26 -1.69 -4.32 2.49; N27 -1.95 -1.09 3.05; C28 -3.34 -0.83 3.37; H29 -3.39 -0.25 4.30; H30 -3.93 -1.75 3.50; H31 -3.79 -0.24 2.56; C32 1.98 0.06 2.01; O33 3.01 0.10 2.61; C34 0.51 0.06 4.40; O35 0.83 0.07 5.52; Ru(s) 1.36 -0.13 0.08; Si(l) -1.26 -0.03 0.44; Ru(s) -0.06 2.25 0.08; Si(l) -2.48 2.42 0.57; Si(l) 0.12 -2.34 0.60"}, "notes": ["Ru(Me-amd)2(CO)2* is bound differently on the clean face (Ru to 2 Ru; N to 1 Ru (×3); C to 1 Ru (×3); N to 2 Ru; O to 1 Ru), so the two faces' values are of unlike states."], "doubts": ["Some of these results are doubtful; see the notes after them."], "notes_on_the_results": {"doubts": ["In rev-vdW-DF2 1 of 6 starts of Ru(Me-amd)2(CO)2* didn't stay as they were. The lowest of those became Ru(Me-amd)2(CO)* + CO*, 0.53 eV above the given state, which may be short-lived.", "In rev-vdW-DF2 1 of 4 starts of Ru(Me-amd)2(CO)2* on the clean face didn't stay as they were. The lowest of those became Ru(Me-amd)(CO)2* + Me-amd*, 0.19 eV below the given state, which may be short-lived."]}, "run_times": ["a search for a fragment's layers with the learned potential PET-MAD (140 atoms): 3,524 s on 16 vCPUs (Intel Xeon).", "anneals by molecular dynamics, and relaxations with a learned potential, and not DFT (110 atoms): 104 s on one shared H100.", "relaxations with a learned potential, and not DFT, 2 runs (110 to 145 atoms): 2 to 43 s each on one shared H100.", "rev-vdW-DF2 relaxation of a slab in our DFT code, 8 runs (110 to 145 atoms): 176 to 2,186 s each on 16 vCPUs (AMD EPYC, Intel Xeon).", "rev-vdW-DF2 single point on a slab in our DFT code, with a search for lower electronic states, 4 runs (110 to 145 atoms): 123 to 1,407 s each on 16 vCPUs (AMD EPYC, Intel Xeon).", "a search for a fragment's poses with the learned potential PET-MAD (145 atoms): 3,088 s on 16 vCPUs (AMD EPYC).", "r²SCAN+rVV10 single point on a slab in our DFT code, with a search for lower electronic states, 2 runs (110 to 145 atoms): 352 to 463 s each on 16 vCPUs (AMD EPYC).", "optB88-vdW single point on a slab in our DFT code, with a search for lower electronic states, 2 runs (110 to 145 atoms): 72 to 76 s each on 16 vCPUs (AMD EPYC).", "RPBE single point on a slab in our DFT code, with a search for lower electronic states, 2 runs (110 to 145 atoms): 66 to 73 s each on 16 vCPUs (AMD EPYC).", "rev-vdW-DF2 force constants of an adsorbate by finite differences in our DFT code, 6 runs (145 atoms): 1,432 to 1,780 s each on 16 vCPUs (AMD EPYC)."]}